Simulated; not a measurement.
{"formula": "Cs2TlInCl4", "space_group": "P2/m", "property": "Bader charges", "method": {"name": "r²SCAN+rVV10, with Bader's analysis of the density", "program": "our DFT code", "known_error": "In our tests on over 100 crystals, our DFT code's and VASP's mean charges of an element differed by 0.01 e in the median, and by about 0.3 e at most, in perchlorates, where our DFT code's match a calculation with all the electrons."}, "notes": ["A Bader charge is not an oxidation state: in a salt it's usually smaller, and in an alloy it also counts how the atoms share the space.", "Our own script averages the atoms' charges, and gives any maximum of the density on a bond between two like atoms of a non-metal or metalloid to those atoms.", "The values leave out spin–orbit coupling.", "The remaining notes are on the crystal's structure and ground state.", "Without spin–orbit coupling, the gap in r²SCAN+rVV10 of a halide of Tl or Pb is typically about 10% too narrow.", "With spin–orbit coupling a gap in r²SCAN+rVV10 is usually too narrow, so it needn't be nearer the real one than the gap without."], "values": {"mean_charges_e": {"Cs": 0.85, "Tl": 0.73, "In": 0.78, "Cl": -0.8}, "mean_basin_volumes_Å3": {"Cs": 38.9, "Tl": 33.4, "In": 32.7, "Cl": 36.0}}, "structure": {"cell": {"a": 8.021, "b": 4.721, "c": 8.172, "beta": 109.88}, "sites": [["Cs", "1a", 0, 0, 0], ["Cs", "1f", 0, 0.5, 0.5], ["Tl", "1e", 0.5, 0.5, 0], ["In", "1g", 0.5, 0, 0.5], ["Cl", "2m", 0.2735, 0, 0.7573], ["Cl", "2n", 0.2742, 0.5, 0.2586]], "relaxed_in": "r²SCAN+rVV10", "starting_structure": "a calculated one from the Alexandria database"}, "ground_state": {"method": "r²SCAN+rVV10", "program": "our DFT code", "energy_above_hull_meV_per_atom": 91, "magnetic_order": "none"}, "run_times": {"this_property": ["Our DFT code, r²SCAN+rVV10 single point with Bader charges (8 atoms, 140 k-points): 35 s on 4 vCPUs (Intel Xeon)."]}}